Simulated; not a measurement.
{"formula": "Sr3Fe2O5", "space_group": "Immm", "property": "surface energy and band edges", "of": {"face": "(0 0 1)", "termination": "O, with Sr at 0.10 Å beneath it as cut"}, "method": {"name": "r²SCAN+U (U = 2.5 eV on Fe) on a slab, with HSE06 for the band edges that are marked so", "program": "dft", "known_error": "Magnets with a gap are untested, and on ten faces of other crystals ionisation energies were on average 0.8 eV too low in r²SCAN and 0.4 eV off in HSE06, and up to 1.7 and 1.1 too low. No slab in those tests had a U."}, "notes": ["The slab was started in the crystal's magnetic order, and no other was tried at the face.", "The band edges are the crystal's own, and leave out the face's states in the gap.", "The moments are sizes, for each element's outermost atoms, however deep those lie. Each is within a sphere whose radius is about 0.4 of its atom's shortest bond, so a change in that bond at the face changes the value by that alone.", "The cut breaks 14.4 Sr–O (2.50 Å) bonds per nm², for the two new faces together.", "In the slab's middle, the orbitals that have a U started from the crystal's own filling. Near its faces they went on from a thinner slab's, which had started from that too. The free atoms were slightly shaken. The outer ions' other fillings weren't searched, and one may lie lower.", "The slab is bare and stoichiometric. A learned potential (PET-OMat) chose its cut and starting positions, from which r²SCAN+U relaxed it, with its middle held. A reconstruction may have been missed.", "The remaining notes are on the crystal's structure and ground state.", "In our tests on oxides, the gap in r²SCAN with a U missed measured ones by 0.5 eV on average, and was about as often too wide as too narrow.", "r²SCAN+U can choose the wrong magnetic order, or give one to a crystal that really has none."], "caution": "Some of these results are doubtful; see the notes after them.", "values": {"surface_energy_J_per_m2": 0.74, "ionisation_energy_eV": 2.91, "electron_affinity_eV": 1.46, "ionisation_energy_hse06_eV": 3.46, "electron_affinity_hse06_eV": 1.23, "gap_at_face_eV": 1.34, "filled_surface_states_above_valence_top_eV": 0.1, "tensile_surface_stress_averaged_over_directions_N_per_m": 1.8, "outer_atoms_move_out_from_slab_middle_A": {"O": -0.03}, "moment_within_spheres_of_topmost_atoms_μB": {"Fe": 3.36}, "their_moment_within_spheres_in_the_crystal_μB": {"Fe": 3.37}}, "structure": {"cell": {"a": 3.502, "b": 3.971, "c": 20.945}, "sites": [["Sr", "2a", 0, 0, 0], ["Sr", "4i", 0, 0, 0.1878], ["Fe", "4i", 0, 0, 0.4036], ["O", "2c", 0.5, 0.5, 0], ["O", "4i", 0, 0, 0.3073], ["O", "4j", 0.5, 0, 0.0955]], "relaxed_in": "r²SCAN+U (U = 2.5 eV on Fe)", "starting_structure": "a calculated one from the Materials Project", "slab": {"atoms": 40, "thickness_A": 20.9, "surface_cell": {"a": 5.29, "b": 5.29, "gamma": 97.2}}}, "ground_state": {"method": "r²SCAN+U", "program": "dft", "energy_above_hull_meV_per_atom": 15, "magnetic_order": "antiferromagnetic"}, "notes_on_the_results": {"notes": ["Those differ slightly, which adds to the error of any difference between the runs, and can by itself fail a check.", "In HSE06 the crystal and the slab may have their open shells in different states, so its band edges are less sure.", "The remaining notes are on the crystal's structure and ground state.", "The lowest calculated mixture of competing phases rests on the fitted energy of Fe, with which that metal's compounds are usually off by 0.1 eV for each of its atoms, and seldom by over 0.3. Alloys and other metal-rich compounds of Fe are left out in r²SCAN+U, and one of them might lower the mixture."]}, "run_times": {"this_property": ["The learned potential PET-OMat, first guess at the structure, which DFT may not use (20 atoms): 10 s on 4 vCPUs (Intel Xeon).", "The learned potential PET-OMat, screening and relaxations of candidate slabs, 4 runs: from 50 s (at most 96 atoms, 1 face) to 6.8 min (at most 200 atoms, 4 faces) on 16 vCPUs, summing to 11 min.", "r²SCAN+U relaxation in a fixed cell, 13 runs (spin-polarised): from 29 s (20 atoms, 42 k-points, 5 steps) to 6.7 min (100 atoms, 6 k-points, cell with vacuum, 6 steps) on 16 vCPUs (AMD EPYC), summing to 33 min.", "r²SCAN+U single point, 16 runs (spin-polarised): from 12 s (20 atoms, 48 k-points) to 4.8 min (100 atoms, 12 k-points, cell with vacuum) on 16 vCPUs (AMD EPYC), summing to 21 min.", "r²SCAN+U single point, 3 runs (20 atoms, spin-polarised): from 26 s (9 k-points, cell with vacuum) to 27 s (42 k-points) on 4 vCPUs (AMD EPYC), summing to 79 s.", "r²SCAN+U single point with band energies, 5 runs (spin-polarised, cell with vacuum): from 3.3 min (40 atoms, 16 k-points, bands at 38 k-points) to 7.3 min (100 atoms, 12 k-points, bands at 17 k-points) on 16 vCPUs (AMD EPYC), summing to 30 min.", "r²SCAN+U single point with band energies (20 atoms, 32 k-points, bands at 1 k-point, spin-polarised): 25 s on 4 vCPUs (AMD EPYC).", "HSE06 single point with band energies (20 atoms, 32 k-points, bands at 4 k-points, spin-polarised): 36 s on 16 vCPUs (AMD EPYC 9R45).", "HSE06 single point (20 atoms, 9 k-points, spin-polarised, cell with vacuum): 13 min on 16 vCPUs (AMD EPYC).", "HSE06 single point, 2 runs (60 atoms, spin-polarised, cell with vacuum): 91 min (4 k-points) and 95 min (6 k-points) on 32 vCPUs (AMD EPYC).", "HSE06 single point, unfinished, 2 runs (60 atoms, 4 k-points, spin-polarised, cell with vacuum): 6.7 to 10 h each on 16 vCPUs (AMD EPYC).", "r²SCAN+U relaxation in a fixed cell, with its SCF unconverged (60 atoms, 6 k-points, spin-polarised, cell with vacuum): 16 min on 16 vCPUs (AMD EPYC).", "r²SCAN+U relaxation in a fixed cell (60 atoms, 6 k-points, spin-polarised, cell with vacuum, 20 steps): 1.7 h on 32 vCPUs (AMD EPYC).", "HSE06 single point, with its SCF unconverged (60 atoms, 4 k-points, spin-polarised, cell with vacuum): 18 min on 16 vCPUs (AMD EPYC).", "Together these used 458 vCPU-hours.", "These runs were for 5 cuts of its faces together."]}}